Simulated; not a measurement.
{"formula": "Y4RuCl4", "space_group": "C2/c", "property": "band gap", "method": {"name": "HSE06, without phonons or spin–orbit coupling, but for the values that name the coupling", "program": "dft", "known_error": "In our tests on 13 compounds of Ru, Rh or Os without moments, to which it gave under 2.3 eV, HSE06's gap was always wider than the measured one, by 0.35 eV on average."}, "notes": ["Coordinates of k are in the reciprocal axes of the conventional cell."], "structure": {"cell": {"a": 12.063, "b": 11.884, "c": 6.5, "beta": 90.32}, "sites": [["Y", "8f", 0.077, 0.1845, 0.4884], ["Y", "8f", 0.1822, 0.0773, 0.0087], ["Ru", "4e", 0, 0.9919, 0.25], ["Cl", "8f", 0.1209, 0.3035, 0.1038], ["Cl", "8f", 0.1956, 0.3845, 0.6035]], "relaxed_in": "r²SCAN+rVV10", "starting_structure": "a guess, made by putting other elements into another crystal's structure, and relaxing or resizing it with learned potentials"}, "values": {"band_gap_eV": 1.08, "gap_type": "indirect, but nearly direct", "valence_top_at": "zone-boundary point k = (0.5, 0.5, 0)", "conduction_bottom_at": "Γ", "least_direct_gap_eV": 1.11, "least_direct_gap_at": "zone-boundary point k = (0.5, 0.5, 0)", "band_gap_with_spin_orbit_eV": 1.06}, "ground_state": {"method": "r²SCAN+rVV10", "program": "dft", "energy_above_hull_meV_per_atom": 0, "band_gap_eV": 0.67, "magnetic_order": "none"}, "notes_on_the_results": {"notes": ["The gap with spin–orbit coupling is HSE06's, less the 0.02 eV that the coupling takes from the gap in r²SCAN on this structure."]}, "run_times": {"this_property": ["HSE06 single point with band energies (18 atoms, 45 k-points, bands at 8 k-points): 44 s on 32 vCPUs (Intel Xeon).", "HSE06 single point (18 atoms, 45 k-points): 30 s on 32 vCPUs (Intel Xeon).", "r²SCAN single point (18 atoms, 24 k-points): 10 s on 4 vCPUs (Intel Xeon).", "r²SCAN single point (18 atoms, 90 k-points): 14 s on 16 vCPUs (Intel Xeon).", "r²SCAN single point with band energies, 3 runs (18 atoms, 48 k-points): from 9 s (bands at 107 k-points) to 19 s (bands at 42 k-points) on 16 vCPUs, summing to 39 s.", "r²SCAN+SOC single point with band energies (18 atoms, 30 k-points, with a search for the band edges over many further k-points): 48 s on 16 vCPUs (Intel Xeon).", "Together these used 67 vCPU-minutes.", "Of these, the runs added for a study of the band edges with spin–orbit coupling (methods run: r²SCAN, r²SCAN+SOC) used 28 vCPU-minutes.", "A calculation may also rest on runs that weren't added for it."]}}